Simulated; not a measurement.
{"formula": "Rb2KEuI6", "space_group": "C2/m", "property": "relaxed structure and formation energy", "method": {"name": "r²SCAN+rVV10", "program": "dft"}, "notes": ["A learned potential took the relaxation's first steps, and DFT finished it. No distortion of lower symmetry was looked for, except any that an order of spins or orbitals brings, so the crystal may be unstable against one.", "The values with spin–orbit coupling rest on a further run, with no atom moved and the spins started along c. All the others leave it out.", "The hull is built from a list of measured and predicted phases of these elements, in the same method. Most of those were relaxed by a learned potential and then loosely by DFT, which in a few left the potential's cell as it was.", "The states at the Fermi level are averaged over about 0.1 eV.", "A label such as I1 counts that element's sites, in the structure's order.", "Our list of phases has no other structure of this formula, so none was compared.", "r²SCAN can make the volume of a compound of divalent Eu 5% too small."], "caution": "Some of these results are doubtful; see the notes after them.", "structure": {"cell": {"a": 14.118, "b": 8.641, "c": 8.98, "beta": 120.3}, "sites": [["Rb", "4i", 0.2272, 0, 0.7189], ["K", "2a", 0, 0, 0], ["Eu", "2d", 0, 0.5, 0.5], ["I", "4i", 0.2752, 0, 0.1585], ["I", "8j", 0.0722, 0.2473, 0.3344]], "relaxed_in": "r²SCAN+rVV10", "before_relaxation": {"source": "a guess, made by putting other elements into a known structure and scaling its cell", "space_group": "Fm-3m", "cell": {"a": 12.907}, "sites": [["Rb", "8c", 0.25, 0.25, 0.25], ["K", "4a", 0, 0, 0], ["Eu", "4b", 0.5, 0.5, 0.5], ["I", "24e", 0.2648, 0, 0]]}}, "values": {"formation_energy_eV_per_atom": -1.559, "energy_above_hull_meV_per_atom": 56, "cohesive_energy_eV_per_atom": 2.93, "band_gap_eV": 0.0, "states_at_fermi_level_per_eV_per_atom": 0.33, "unenhanced_sommerfeld_coefficient_mJ_per_K2_per_mol_of_atoms": 0.78, "density_g_per_cm3": 3.94, "volume_Å3_per_atom": 47.29, "magnetic_order": "ferromagnetic", "kind_of_order_is_decided_in_this_method": false, "net_moment_μB_per_formula_unit": 6.0, "formation_energy_with_spin_orbit_eV_per_atom": -1.554, "band_gap_with_spin_orbit_eV": 0.0, "states_at_fermi_level_with_spin_orbit_per_eV_per_atom": 0.37, "dimensions_of_bonding": 3, "is_polar": false, "nearest_neighbours_Å": {"Eu–I": 3.09, "K–I": 3.4, "Rb–I": 3.65}, "neighbours": {"Rb": "9 I (5 at 3.65 to 3.79 and 4 at 4.46 to 4.54 Å) [1 more I at 5.41 Å]", "K": "6 I at 3.40 Å [KI₆ octahedron, angles 78 to 102°]", "Eu": "6 I (4 at 3.09 and 2 at 3.11 Å) [EuI₆ octahedron, angles 87 to 93°]", "I1": "1 Eu at 3.11 Å, 1 K at 3.40 Å and 3 Rb (1 at 3.65 and 2 at 4.46 Å)", "I2": "1 Eu at 3.09 Å, 1 K at 3.40 Å and 2 Rb at 3.69 and 3.79 Å"}, "lowest_mixture_of_other_formulas": [{"formula": "Rb2EuI5", "space_group": "Pnma", "share_of_atoms": 0.8, "formation_energy_eV_per_atom": -1.595, "structure_is_by_analogy": true}, {"formula": "KI", "space_group": "Fm-3m", "share_of_atoms": 0.2, "formation_energy_eV_per_atom": -1.693, "structure_is_from": "the Materials Project"}], "energy_above_that_mixture_meV_per_atom": 56}, "notes_on_the_results": {"notes": ["The crystal's relaxation began in space group Fm-3m with 10 atoms in the primitive cell, and didn't keep that symmetry.", "The formation energy is relative to bcc Rb, bcc K, distorted bcc Eu (antiferromagnetic in r²SCAN+rVV10) and solid I₂.", "The magnetic order is undecided, since the lowest states are too close to rank with confidence.", "Its Fermi level lies about 0.3 eV below a gap of about 3.7 eV, with 1 hole between them for every 10 atoms. r²SCAN puts europium's filled 4f states too high, which often closes a gap, and then makes its magnetic order unreliable. In that functional the crystal's electrons nearly fill whole bands, so the real one may well be a semiconductor.", "r²SCAN+rVV10 can choose the wrong magnetic order in a metal."], "on_the_method": {"known_error": "On compounds with a large volume per atom in our tests, it missed measured formation enthalpies by 0.06 eV per atom and volumes by 1.7% on average. Its competing phases and elements may have used any of our builds. Put on one zero, their energies agreed within 0.13 meV per atom in nine of ten, but about one magnetic run in fifty ended in another state."}}, "run_times": {"relaxation_and_ground_state": ["The learned potential PET-OMat, first guess at the structure, which DFT may not use (10 atoms): 7 s on 4 vCPUs (AMD EPYC).", "r²SCAN+rVV10 single point, 6 runs (10 atoms, spin-polarised): from 54 s (3×3×3 k-mesh, light settings) to 81 s (4×4×4 k-mesh, light settings) on 4 vCPUs (Intel Xeon), summing to 7.0 min.", "r²SCAN+rVV10 single point, 2 runs (20 atoms, 32 k-points, spin-polarised, light settings): 52 to 56 s each on 16 vCPUs (Intel Xeon).", "r²SCAN+rVV10 relaxation, 3 runs (spin-polarised): from 96 s (10 atoms, 6×6×6 k-mesh, 2 steps) to 47 min (20 atoms, 49 k-points, 29 steps) on 16 vCPUs (Intel Xeon), summing to 51 min.", "r²SCAN+rVV10 single point, 3 runs (spin-polarised): from 40 s to 1.7 min (both of those: 40 atoms, 16 k-points, light settings) on 16 vCPUs (Intel Xeon), summing to 3.1 min.", "r²SCAN+rVV10 single point (10 atoms, 3×3×3 k-mesh, spin-polarised, light settings): 50 s on 4 vCPUs (Intel Xeon).", "r²SCAN+rVV10 relaxation, 8 runs (spin-polarised): from 26 s (10 atoms, 6×6×6 k-mesh, 2 steps) to 12 min (40 atoms, 24 k-points, 13 steps) on 16 vCPUs (Intel Xeon), summing to 25 min.", "r²SCAN+rVV10 single point with band energies, 2 runs (10 atoms, 192 k-points, spin-polarised): 39 s (bands at 16 k-points) and 68 s (bands at 149 k-points) on 16 vCPUs (Intel Xeon).", "r²SCAN+rVV10 single point with density of states (10 atoms, 48 k-points, 384-point k-mesh for the density of states, spin-polarised): 16 s on 16 vCPUs (AMD EPYC).", "r²SCAN+rVV10+SOC single point with density of states (10 atoms, 48 k-points, 384-point k-mesh for the density of states): 2.2 min on 16 vCPUs (Intel Xeon).", "Together these used 23 vCPU-hours."]}}